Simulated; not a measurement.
{"formula": "CdS", "space_group": "P6_3mc", "property": "the elastic constants, and the bulk, shear and Young's moduli", "method": {"name": "small strains, starting from the crystal as relaxed in LDA", "program": "our DFT code", "run_in": "LDA", "as_run": ["Our DFT code strained the relaxed crystal, in LDA."], "in_general": "The cell is strained slightly along each independent direction, its atoms are relaxed, and the elastic constants are read from the stresses, in the ground state's own method and magnetic order. The moduli are Hill's means for a dense polycrystal at 0 K. They say how a perfect crystal gives at first, and nothing of when it yields or breaks. Our DFT code, VASP or ABINIT gives the forces and stresses, and our own scripts fit the constants to them. Outside our DFT code they also relax the atoms, and they correct VASP's stress for its cutoff."}, "notes": ["Our DFT code strained the relaxed crystal, in LDA."], "structure": {"cell": {"a": 4.075, "c": 6.636}, "sites": [["Cd", "2b", "1/3", "2/3", 0], ["S", "2b", "1/3", "2/3", 0.3761]], "relaxed_in": "LDA", "starting_structure": "a measured one from the Crystallography Open Database"}, "values": {"bulk_modulus_in_GPa": 68, "shear_modulus_in_GPa": 18, "Young's_modulus_in_GPa": 50}, "notes_on_the_results": {"notes": ["Elastic constants in GPa (atoms relaxed under strains of about 1%, x along a and y in the plane of a and b): C₁₁ = 93.6, C₁₂ = 58.2, C₁₃ = 50.6, C₃₃ = 104, C₄₄ = 15.8.", "A polycrystal, by Hill's mean: bulk modulus 67.8 GPa, shear modulus 18.3 GPa, Young's modulus 50.5 GPa, Poisson's ratio 0.38."]}, "run_times": {"this_calculation": ["Our DFT code, LDA relaxation in a fixed cell for the elastic constants, 5 runs (4 atoms, 245 k-points): from 4 s to 18 s (both of those: 3 steps) on 4 vCPUs (Intel Xeon), summing to 46 s."]}}